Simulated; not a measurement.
{"formula": "Y2PdGe3", "space_group": "P6/mmm", "property": "optical response and colour of a metal", "method": {"name": "r²SCAN", "program": "dft", "known_error": "In our tests on 21 metals, its reflectance near 633 nm missed the measured one by 4 percentage points in the median, but by 19 to 28 in copper, TiN and AuAl₂, and in an earlier test by 38 in VN."}, "notes": ["The spectrum is that of independent particles, without local fields or spin–orbit coupling. The free electrons' damping isn't calculated, but taken as 0.1 eV. The transitions between bands are smeared by 0.1 eV, and their lifetimes, which would smooth peaks and dips, are left out.", "A reflectance is a flat surface's at normal incidence, and the colour is that of its mirror reflection in daylight. They and ε are means over polarisations. The film is free-standing and has that mean ε, and the sunlight is AM1.5G. The sphere is far smaller than the wavelength, and a value for a range is a mean over photon energy.", "The lowest plasmon is taken as the first energy at which ε₁ rises through zero with an ε₂ under 2, or under 5 if that zero is sharp. The strongest peak of energy loss can lie far higher. Over 8 eV ε₁ often grazes zero, so the plasmon can be many eV wide, and another zero could have counted. Its energy hasn't been tested against measurement."], "caution": "The crystal's structure or ground state is in some doubt; see the notes after the results.", "values": {"unscreened_plasma_energy_of_free_electrons_eV": 3.29, "polarisation_of_plasmon_and_onset": "none, as they are those of the mean ε", "lowest_plasmon_eV": 15.09, "interband_onset_eV": null, "reflectance_percent": {"450 nm": 48, "550 nm": 51, "633 nm": 51, "650 nm": 50}, "permittivity_at_633_nm": {"ε1": 9.3, "ε2": 24}, "interband_ε2": {"0.5 eV": 33, "0.75 eV": 15, "1 eV": 13, "1.25 eV": 18, "1.5 eV": 19, "2 eV": 25, "3 eV": 16, "5 eV": 7.8}, "colour_CIELAB": {"L*": 77, "a*": 0, "b*": 3, "C*": 3}, "sunlight_absorbed_by_an_opaque_piece_percent": 50, "daylight_through_a_10_nm_film_percent": 21, "width_of_hyperbolic_range_eV": 0.0, "absorption_of_a_small_sphere_in_water_um2_per_um3": {"400 to 700 nm": 13, "700 to 1350 nm": 5.4}, "mean_interband_ε2_from_800_to_2500_nm": 17}, "structure": {"cell": {"a": 8.374, "c": 4.076}, "sites": [["Y", "1a", 0, 0, 0], ["Y", "3f", 0.5, 0, 0], ["Pd", "2d", "1/3", "2/3", 0.5], ["Ge", "6m", 0.1677, 0.3354, 0.5]], "relaxed_in": "r²SCAN", "starting_structure": "a calculated one, made by putting other elements into a structure from the Materials Project or the Crystallography Open Database and relaxing it with the learned potential PET-OMat"}, "ground_state": {"method": "r²SCAN", "program": "dft", "energy_above_hull_meV_per_atom": 7, "magnetic_order": "none"}, "notes_on_the_results": {"notes": ["The mean ε₁ first rises through zero at 0.85 eV, but with an ε₂ of 14 that is too damped to count as a plasmon. The lowest zero that is sharp, or has little loss, is the plasmon at 15.09 eV.", "Up to 8 eV, the mean ε₂ of the transitions between bands has a local peak of 25 at 2.0 eV. It is already over 1 at 0.3 eV, the lowest energy that is looked at, so no onset is given. A clear window, in which it stays under 1 just above the plasmon, is looked for only where the plasmon lies under 5 eV.", "At 633 nm, by axis, ε is 12 + 30i across c and 4.4 + 13i along c. Depending on the polarisation, it reflects 56% across c and 42% along c, a contrast of 14 points.", "The absorption of a small sphere of it in water has no strong, clear peak between 0.5 and 5 eV, but rises to 57 μm² per μm³ by 5 eV. The sphere's plasmon needs ε₁ near −3.5 and a small ε₂.", "From 4.58 eV to 6.40 eV, ε₁ is negative for one polarisation and positive for another, and that is the widest of several such stretches. But to count as hyperbolic it has to be larger in size than ε₂ in both, and no such range is 0.05 eV wide. Within that stretch it comes nearest at 5.87 eV, where ε is −2.3 + 7.6i across c and 2.0 + 6.6i along c.", "The remaining notes are on the crystal's structure and ground state.", "Learned potentials relaxed some other structures of this formula and put them higher, and DFT didn't calculate them, so one may still be lower."]}, "run_times": {"this_property": ["r²SCAN single point with independent-particle optics (12 atoms, 297 k-points, 184 bands, k·p interpolation between the k-points): 1.8 min on 4 vCPUs (AMD EPYC)."]}}